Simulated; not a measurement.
{"material": "amorphous SiO₂/largely crystalline HfO₂ with an oxide layer of 75% Ge and 25% Dy", "family": "dipole layers between amorphous silica and largely crystalline hafnia", "design": {"dopant": "Dy", "codopant": "Ge", "share": 75}, "added_cations_1e14_per_cm2": {"Dy": 1.81, "Ge": 5.44}, "method": "Learned potentials made this structure. NEP89 quenched the two films, and PET-MAD relaxed them, and then, with every mass set to 25 u, melted the middle of the stack at 5000 K, held it at 3200 K for 4.5 ps, cooled it to 1400 K in 9 ps and then to 100 K, and relaxed it. r²SCAN in our DFT code at 500 eV (PAW, Γ point, dipole correction) then relaxed it for up to 12 steps, towards 0.12 eV/Å. Atoms tagged 0 stayed where the potentials put them, and those tagged 2 moved as one body. The undoped stacks' and crystalline oxides' values were calculated beforehand in our DFT code, with the same PAW files. A threshold shift is the vacuum step of a blank, which is the same stack with a layer of HfO₂, less this stack's. The learned potential is poor for open 4f shells, so it melted Y in place of Dy, and only the DFT relaxation tells the two apart. There Dy is trivalent, with its 4f electrons held in the core, so their levels are left out of the gap.", "check_against_measurements": "This method missed its check: for six elements, differences between mean shifts were 0.32 V off, where 0.25 was allowed and predicting no change gives 0.44. That supports a large change's direction, and not its size. The other quantities are unchecked. Measured with Dy alone, in other stacks: about −0.25 V from a 1 nm cap, of which an unknown share reached the interface (Van Elshocht et al., Journal of Vacuum Science and Technology B 27, 209, 2009). No measured shift was compared for Ge.", "limits": "There is no silicon channel, gate metal or fixed charge, and the layer was put at the interface by hand. The potentials have no explicit long-range electrostatics. PET-MAD's energies favour large dipoles more than r²SCAN's do, so it probably exaggerates differences between layers. The slab's free faces can set its gap. The melt's height is fixed by an assumed volume for each oxide, which the added thickness mostly repeats.", "note": "This is one small glass. Its step scatters from glass to glass by 0.6 to 1.2 V, depending on the layer, so only the mean of many is a prediction. A state's shares are as our DFT code divides it among the atoms, and another division would give other shares.", "caution": "Some of these results are doubtful; see the notes after them.", "zero_of_the_shifts": "The blank only adds HfO₂ to HfO₂, which should shift nothing, yet its vacuum step lies 0.26 ± 0.05 V from that of the stack with no layer, for an unknown cause. So the zero of these shifts is unsure by about that much, and those from the blank were mostly more negative than the measured ones. This layer's mean shift is negative from the blank and positive from the stack with no layer, so the calculation doesn't show which way it moves a threshold.", "threshold_shift_of_all_cells_V": {"mean": -0.14, "standard_error": 0.072, "cells": 127, "mean_from_the_stack_with_no_layer": 0.128}, "r2SCAN": {"vacuum_step_hafnia_less_silica_eV": -1.992, "slab_gap_eV": 2.725, "highest_filled_state_shares": {"O": 0.93, "Si": 0.07, "Hf": 0.0, "Ge": 0.0, "Dy": 0.0}, "lowest_empty_state_shares": {"O": 0.47, "Si": 0.01, "Hf": 0.4, "Ge": 0.1, "Dy": 0.01}, "threshold_shift_V": 1.245, "largest_force_left_eV_per_angstrom": 0.061, "dopants": {"Dy": {"effective_coordination_number": 5.74, "oxygen_bond_angstrom": 2.275, "share_of_its_oxygens_on_Si": 0.08, "share_of_its_oxygens_on_Hf": 0.85}, "Ge": {"effective_coordination_number": 4.23, "oxygen_bond_angstrom": 1.778, "share_of_its_oxygens_on_Si": 0.15, "share_of_its_oxygens_on_Hf": 0.6}}, "Si_O_Si_bridges": 45, "oxygens_on_one_Si": 5, "O_O_bonds": 0}, "structure_from_the_learned_potentials": {"cell_angstrom": [10.5, 10.5, 29.0], "elements": "O Si Si O Si Si O O O O O O O O Si Si O Si O O Si O Si O O O O O O O O O Si Si Si Si O Si O O O O O O O O O Si Si Si O O Si O Si Si Si O O Si O Si O O O O O O O O Si O O O O Hf O Hf Hf O O Hf O O Hf O O O O O O O O O Hf O O O O Hf Hf O Hf Hf Hf O O Hf O Hf O O Hf Hf Hf O Hf O Hf Hf O Hf O O O O O O O O O O O O Hf O O Hf O O Hf Hf O O Ge Ge O Dy O O O O Ge O O Ge O O Dy O O O O Ge O O Ge", "tags": "00111101010010011110101010000111100000111001111110000100010111100000100121211221211121122222111212121221122221222221121211111112212111122221121211111111111111111111111", "positions_angstrom": [[3.792, 8.636, 7.638], [7.759, 6.128, 5.905], [9.825, 1.204, 9.41], [4.889, 10.303, 12.075], [10.467, 8.761, 8.96], [1.183, 9.133, 11.866], [2.529, 9.743, 5.708], [4.314, 4.85, 9.822], [0.84, 8.974, 7.512], [9.599, 7.398, 8.904], [9.82, 1.981, 8.04], [0.315, 0.647, 6.02], [0.783, 8.657, 10.365], [5.934, 2.507, 5.614], [5.158, 8.145, 8.379], [5.773, 1.118, 11.722], [7.816, 3.683, 11.999], [3.156, 1.222, 9.036], [4.919, 2.524, 11.533], [5.305, 6.587, 7.996], [0.465, 1.565, 12.962], [7.894, 6.068, 7.516], [3.982, 3.706, 10.922], [7.062, 10.428, 5.568], [6.63, 3.166, 9.562], [6.581, 5.103, 5.456], [7.075, 1.338, 7.766], [5.059, 8.904, 5.331], [7.426, 7.683, 5.496], [4.886, 8.496, 9.973], [0.569, 0.113, 12.168], [6.325, 0.726, 10.241], [8.022, 3.528, 10.378], [0.003, 4.905, 6.043], [1.467, 10.311, 6.793], [2.9, 5.617, 5.838], [6.392, 8.9, 7.636], [5.436, 4.038, 5.922], [3.401, 4.532, 12.17], [2.804, 8.85, 11.87], [8.85, 2.101, 10.342], [0.161, 3.307, 5.89], [8.515, 2.015, 5.717], [0.904, 4.409, 9.919], [9.416, 1.954, 13.36], [1.043, 2.795, 12.074], [2.922, 2.666, 10.007], [7.917, 2.585, 13.243], [6.124, 1.716, 8.975], [7.073, 1.446, 6.148], [10.377, 5.223, 7.642], [4.625, 1.343, 8.346], [3.629, 8.592, 6.002], [8.622, 4.88, 9.7], [6.535, 8.962, 5.997], [9.963, 1.967, 6.42], [4.356, 5.309, 8.261], [0.811, 1.514, 9.95], [9.2, 5.596, 5.322], [1.186, 3.024, 10.49], [3.205, 0.04, 10.084], [4.003, 9.467, 10.982], [9.558, 10.124, 9.177], [1.372, 5.433, 5.37], [4.016, 4.548, 5.25], [2.956, 5.472, 7.463], [5.168, 4.098, 7.537], [2.117, 0.875, 7.867], [9.878, 1.051, 17.787], [3.246, 7.139, 5.43], [9.157, 5.873, 8.495], [6.903, 1.351, 12.828], [4.334, 7.346, 23.75], [2.059, 5.679, 17.592], [0.837, 10.16, 23.705], [6.081, 10.438, 19.653], [4.382, 9.0, 20.063], [0.836, 3.54, 22.215], [4.337, 8.792, 22.228], [2.309, 5.089, 14.739], [6.088, 4.955, 21.733], [2.443, 5.134, 19.656], [6.122, 3.604, 17.26], [7.91, 8.981, 16.498], [4.335, 3.539, 22.217], [2.771, 0.995, 17.836], [0.713, 3.822, 20.131], [6.088, 10.205, 21.743], [0.835, 4.906, 23.69], [7.834, 10.159, 23.704], [7.838, 4.906, 23.69], [2.586, 4.954, 21.734], [7.712, 3.838, 19.915], [9.813, 9.118, 18.034], [2.606, 10.267, 19.576], [7.833, 2.102, 23.746], [7.82, 9.004, 19.972], [7.833, 7.346, 23.748], [3.782, 3.338, 16.386], [6.085, 6.202, 23.32], [7.86, 7.76, 18.343], [4.334, 2.1, 23.748], [0.836, 8.793, 22.23], [0.792, 2.539, 18.393], [6.281, 10.37, 16.259], [2.586, 2.425, 21.932], [9.586, 7.679, 21.938], [7.836, 8.793, 22.228], [9.584, 10.206, 21.748], [6.187, 5.223, 19.649], [6.085, 7.679, 21.937], [2.585, 10.206, 21.745], [9.585, 6.2, 23.32], [9.584, 0.958, 23.329], [2.585, 6.201, 23.32], [4.319, 1.028, 19.876], [9.527, 5.164, 19.604], [0.836, 2.102, 23.744], [9.717, 10.416, 19.671], [6.085, 0.954, 23.326], [2.563, 8.669, 18.205], [0.787, 7.585, 18.065], [4.071, 7.227, 16.371], [5.946, 1.123, 17.934], [0.842, 6.34, 19.728], [1.248, 3.032, 16.445], [5.879, 9.161, 17.981], [9.585, 2.427, 21.934], [4.34, 10.158, 23.702], [4.012, 6.984, 13.563], [4.337, 4.905, 23.69], [4.18, 6.213, 19.577], [0.818, 9.03, 20.084], [10.463, 10.108, 15.31], [4.422, 7.718, 18.256], [9.586, 4.954, 21.732], [6.084, 2.426, 21.933], [7.834, 3.541, 22.215], [2.586, 7.68, 21.938], [4.742, 3.711, 19.953], [4.38, 2.465, 18.386], [2.586, 0.956, 23.327], [7.915, 0.976, 19.651], [0.836, 7.346, 23.749], [3.733, 5.254, 13.738], [9.265, 10.222, 16.566], [6.233, 6.583, 18.085], [7.942, 2.435, 17.975], [2.628, 9.3, 14.925], [9.677, 3.75, 18.154], [7.862, 6.364, 19.982], [5.164, 4.498, 14.377], [5.735, 3.261, 15.495], [0.922, 1.053, 19.826], [0.709, 7.546, 16.055], [0.927, 8.705, 14.817], [2.614, 3.417, 18.683], [5.194, 1.525, 15.394], [2.839, 1.261, 15.626], [0.648, 8.241, 13.152], [9.44, 6.555, 18.032], [5.314, 9.271, 14.944], [1.508, 1.484, 14.148], [4.017, 8.13, 14.899], [7.997, 0.939, 16.14], [7.374, 3.183, 14.667], [2.322, 4.421, 16.353]]}, "structure_after_r2SCAN": {"cell_angstrom": [10.5, 10.5, 29.0], "elements": "O Si Si O Si Si O O O O O O O O Si Si O Si O O Si O Si O O O O O O O O O Si Si Si Si O Si O O O O O O O O O Si Si Si O O Si O Si Si Si O O Si O Si O O O O O O O O Si O O O O Hf O Hf Hf O O Hf O O Hf O O O O O O O O O Hf O O O O Hf Hf O Hf Hf Hf O O Hf O Hf O O Hf Hf Hf O Hf O Hf Hf O Hf O O O O O O O O O O O O Hf O O Hf O O Hf Hf O O Ge Ge O Dy O O O O Ge O O Ge O O Dy O O O O Ge O O Ge", "tags": "00111101010010011110101010000111100000111001111110000100010111100000100121211221211121122222111212121221122221222221121211111112212111122221121211111111111111111111111", "positions_angstrom": [[3.792, 8.636, 7.638], [7.759, 6.128, 5.905], [9.824, 1.161, 9.392], [4.93, 10.24, 12.062], [10.481, 8.727, 8.932], [1.241, 8.909, 11.782], [2.529, 9.743, 5.708], [4.32, 4.794, 9.803], [0.84, 8.974, 7.512], [9.576, 7.392, 8.9], [9.82, 1.981, 8.04], [0.315, 0.647, 6.02], [0.894, 8.525, 10.254], [5.934, 2.507, 5.614], [5.158, 8.145, 8.379], [5.841, 1.017, 11.658], [7.947, 3.577, 12.047], [3.166, 1.175, 9.028], [4.963, 2.399, 11.441], [5.305, 6.587, 7.996], [0.562, 1.265, 12.937], [7.894, 6.068, 7.516], [4.019, 3.577, 10.828], [7.062, 10.428, 5.568], [6.652, 3.129, 9.606], [6.581, 5.103, 5.456], [7.075, 1.338, 7.766], [5.059, 8.904, 5.331], [7.426, 7.683, 5.496], [4.925, 8.455, 9.971], [0.53, -0.166, 12.11], [6.363, 0.625, 10.175], [8.073, 3.49, 10.397], [0.003, 4.905, 6.043], [1.467, 10.311, 6.793], [2.9, 5.617, 5.838], [6.392, 8.9, 7.636], [5.436, 4.038, 5.922], [3.381, 4.291, 12.096], [2.874, 8.742, 11.845], [8.844, 2.036, 10.327], [0.161, 3.307, 5.89], [8.515, 2.015, 5.717], [0.784, 4.271, 10.066], [9.531, 1.718, 13.348], [1.163, 2.542, 12.137], [2.905, 2.604, 9.967], [8.055, 2.396, 13.22], [6.134, 1.693, 8.978], [7.073, 1.446, 6.148], [10.377, 5.223, 7.642], [4.625, 1.343, 8.346], [3.629, 8.592, 6.002], [8.611, 4.863, 9.698], [6.535, 8.962, 5.997], [9.963, 1.967, 6.42], [4.356, 5.309, 8.261], [0.8, 1.413, 9.971], [9.2, 5.596, 5.322], [1.187, 2.896, 10.57], [3.236, -0.009, 10.078], [4.039, 9.416, 10.966], [9.571, 10.076, 9.179], [1.372, 5.433, 5.37], [4.016, 4.548, 5.25], [2.956, 5.472, 7.463], [5.168, 4.098, 7.537], [2.117, 0.875, 7.867], [10.11, 0.406, 17.599], [3.246, 7.139, 5.43], [9.157, 5.873, 8.495], [6.995, 1.234, 12.738], [4.602, 6.588, 23.513], [2.296, 5.076, 17.427], [1.104, 9.403, 23.468], [6.346, 9.744, 19.438], [4.651, 8.272, 19.845], [1.104, 2.783, 21.978], [4.604, 8.034, 21.991], [2.468, 4.614, 14.641], [6.356, 4.198, 21.497], [2.687, 4.468, 19.462], [6.294, 3.089, 17.285], [8.117, 8.39, 16.319], [4.603, 2.782, 21.981], [3.024, 0.344, 17.612], [0.963, 3.106, 19.906], [6.356, 9.448, 21.507], [1.103, 4.148, 23.454], [8.102, 9.402, 23.468], [8.106, 4.149, 23.454], [2.854, 4.196, 21.498], [7.99, 3.102, 19.703], [10.058, 8.463, 17.806], [2.865, 9.574, 19.349], [8.101, 1.344, 23.509], [8.067, 8.279, 19.737], [8.101, 6.589, 23.512], [4.032, 2.809, 16.216], [6.353, 5.444, 23.084], [8.116, 7.067, 18.097], [4.602, 1.342, 23.512], [1.104, 8.036, 21.994], [1.049, 1.864, 18.182], [6.512, 9.827, 16.076], [2.854, 1.668, 21.696], [9.854, 6.922, 21.702], [8.104, 8.035, 21.992], [9.852, 9.448, 21.512], [6.428, 4.458, 19.338], [6.353, 6.921, 21.701], [2.853, 9.449, 21.509], [9.853, 5.443, 23.084], [9.852, 0.201, 23.093], [2.853, 5.444, 23.084], [4.564, 0.31, 19.666], [9.78, 4.476, 19.384], [1.104, 1.344, 23.508], [9.98, 9.725, 19.455], [6.353, 0.197, 23.09], [2.823, 8.0, 18.0], [1.037, 6.927, 17.876], [4.344, 6.668, 16.136], [6.228, 0.518, 17.774], [1.075, 5.651, 19.55], [1.519, 2.41, 16.266], [6.073, 8.546, 17.744], [9.853, 1.669, 21.698], [4.608, 9.4, 23.465], [4.157, 6.57, 13.39], [4.605, 4.148, 23.454], [4.45, 5.482, 19.328], [1.065, 8.306, 19.84], [10.679, 9.554, 15.148], [4.686, 7.044, 18.051], [9.854, 4.196, 21.496], [6.352, 1.669, 21.697], [8.102, 2.784, 21.979], [2.854, 6.922, 21.701], [4.968, 2.977, 19.798], [4.609, 1.784, 18.218], [2.853, 0.199, 23.091], [8.185, 0.266, 19.418], [1.104, 6.589, 23.512], [3.883, 4.856, 13.654], [9.477, 9.611, 16.382], [6.476, 5.936, 17.843], [8.191, 1.793, 17.769], [2.8, 8.796, 14.823], [9.943, 3.095, 17.92], [8.081, 5.623, 19.712], [5.306, 4.029, 14.232], [5.863, 2.837, 15.44], [1.194, 0.345, 19.604], [0.956, 6.954, 15.852], [1.117, 8.156, 14.65], [2.863, 2.772, 18.472], [5.454, 1.056, 15.309], [3.113, 0.658, 15.4], [0.767, 7.862, 12.969], [9.708, 5.892, 17.821], [5.46, 8.851, 14.738], [1.68, 1.015, 14.034], [4.207, 7.67, 14.741], [8.239, 0.349, 15.913], [7.542, 2.857, 14.72], [2.533, 3.833, 16.182]]}, "notes_on_the_results": {"known_limit": "Where our DFT code holds a lanthanide's 4f shell in the core, it uses pslibrary's PAW files with an added f projector. That projector was set by agreement with VASP, so a repeat in VASP isn't wholly independent. "}, "run_times": ["melt and quench of 2 cells with the learned potential PET-MAD, 64 runs (167 atoms): 2,056 to 4,812 s each on 4 vCPUs (AMD EPYC, Intel Xeon).", "r²SCAN relaxation in our DFT code, 127 runs (167 atoms): 103 to 2,742 s each on 16 vCPUs (AMD EPYC, Intel Xeon).", "HSE06 single point in our DFT code, 4 runs (167 atoms): 572 to 2,752 s each on 16 vCPUs (AMD EPYC, Intel Xeon)."]}